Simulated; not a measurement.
{"formula": "Ca3MnNb3N8", "space_group": "R-3m", "property": "relaxed structure and formation energy", "method": {"name": "r²SCAN", "program": "dft", "known_error": "On magnetic metals in our tests, it missed measured formation enthalpies by 0.08 eV per atom and volumes by 2% on average. Its competing phases and elements may have used any of our builds. Put on one zero, their energies agreed within 0.13 meV per atom in nine of ten, but about one magnetic run in fifty ended in another state."}, "notes": ["A learned potential took the relaxation's first steps, and DFT finished it. No distortion of lower symmetry was looked for, except any that an order of spins or orbitals brings, so the crystal may be unstable against one.", "The hull is built from a list of measured and predicted phases of these elements, in the same method. Most of those were relaxed by a learned potential and then loosely by DFT, which in a few left the potential's cell as it was.", "In our tests the cohesive energies of 22 transition metals missed by 0.4 eV per atom on average, and a compound carries its elements' errors in proportion.", "The states at the Fermi level are averaged over about 0.1 eV.", "A label such as N1 counts that element's sites, in the structure's order.", "Our list of phases has no other structure of this formula, so none was compared.", "r²SCAN can give a metal moments that are too large, or that the real one lacks, and can choose the wrong order."], "caution": "Some of these results are doubtful; see the notes after them.", "structure": {"cell": {"a": 6.207, "c": 16.686}, "sites": [["Ca", "9d", 0.5, 0, 0.5], ["Mn", "3a", 0, 0, 0], ["Nb", "9e", 0.5, 0, 0], ["N", "6c", 0, 0, 0.2616], ["N", "18h", 0.1633, 0.8367, 0.0656]], "relaxed_in": "r²SCAN", "before_relaxation": {"source": "a calculated one from the Alexandria database", "space_group": "R-3m", "cell": {"a": 6.246, "c": 16.819}, "sites": [["Ca", "9d", 0.5, 0, 0.5], ["Mn", "3a", 0, 0, 0], ["Nb", "9e", 0.5, 0, 0], ["N", "6c", 0, 0, 0.2605], ["N", "18h", 0.1629, 0.8371, 0.0663]]}}, "values": {"formation_energy_eV_per_atom": -1.165, "energy_above_hull_meV_per_atom": 62, "cohesive_energy_eV_per_atom": 5.64, "band_gap_eV": 0.0, "states_at_fermi_level_per_eV_per_atom": 0.17, "unenhanced_sommerfeld_coefficient_mJ_per_K2_per_mol_of_atoms": 0.39, "density_g_per_cm3": 5.06, "volume_Å3_per_atom": 12.37, "magnetic_order": "antiferromagnetic", "kind_of_order_is_decided_in_this_method": true, "net_moment_μB_per_formula_unit": 0.0, "dimensions_of_bonding": 3, "is_polar": false, "nearest_neighbours_Å": {"Mn–N": 2.07, "Nb–N": 2.12, "Ca–N": 2.39}, "neighbours": {"Ca": "6 N (2 at 2.39 and 4 at 2.45 Å) [CaN₆ octahedron, angles 77 to 103°]", "Mn": "6 N at 2.07 Å and 6 Nb at 3.10 Å [MnN₆ octahedron, angles 85 to 95°]", "Nb": "6 N (4 at 2.12 and 2 at 2.15 Å), 4 Nb at 3.10 Å and 2 Mn at 3.10 Å [NbN₆ octahedron, angles 83 to 97°]", "N1": "3 Nb at 2.15 Å and 3 Ca at 2.39 Å", "N2": "1 Mn at 2.07 Å, 2 Nb at 2.12 Å and 2 Ca at 2.45 Å"}, "shortest_distances_of_other_pairs_Å": {"Ca–Ca": 3.1, "Ca–Mn": 3.31, "Ca–Nb": 3.31}, "lowest_mixture_of_other_formulas": [{"formula": "CaNb2N4", "space_group": "Cmcm", "share_of_atoms": 0.467, "formation_energy_eV_per_atom": -1.25, "structure_is_by_analogy": true}, {"formula": "Ca2NbN3", "space_group": "Cmc2_1", "share_of_atoms": 0.4, "formation_energy_eV_per_atom": -1.413, "structure_is_from": "our own calculations"}, {"formula": "MnN", "space_group": "Fm-3m", "share_of_atoms": 0.133, "formation_energy_eV_per_atom": -0.587, "structure_is_from": "the Materials Project"}], "energy_above_that_mixture_meV_per_atom": 62}, "notes_on_the_results": {"notes": ["Through its 6 N, Ca shares edges with 4 Ca, 2 Mn and 4 Nb, and corners with 6 Nb. Through its 6 N, Mn shares edges with 6 Ca and 6 Nb. Through its 6 N, Nb shares edges with 4 Ca, 2 Mn and 4 Nb, and corners with 6 Ca.", "The formation energy is relative to fcc Ca, antiferromagnetic δ-Mn (lower in r²SCAN than its usual form), bcc Nb and N₂ molecules.", "Its Fermi level lies about 0.8 eV above a gap of about 0.3 eV, with 2 electrons between them for every 30 atoms.", "Without a U, r²SCAN may turn an insulating nitride with moments into a metal: in our tests HSE06 opened a gap of over 0.3 eV in 12 of 40 such metals."]}, "run_times": {"relaxation_and_ground_state": ["The learned potential PET-OMat, first guess at the structure, which DFT may not use (15 atoms): 12 s on 4 vCPUs (AMD EPYC).", "r²SCAN single point, 9 runs: from 11 s (15 atoms, 6×6×6 k-mesh, light settings) to 16 s (30 atoms, 32 k-points, spin-polarised, light settings) on 4 vCPUs (AMD EPYC), summing to 2.1 min.", "r²SCAN single point, 12 runs (spin-polarised): from 6 s (30 atoms, 32 k-points, light settings) to 33 s (30 atoms, 256 k-points) on 16 vCPUs (AMD EPYC), summing to 3.2 min.", "r²SCAN relaxation, 4 runs (spin-polarised): from 22 s (15 atoms, 192 k-points, 6 steps) to 38 s (30 atoms, 108 k-points, 6 steps) on 16 vCPUs, summing to 2.0 min.", "r²SCAN single point with band energies (30 atoms, 256 k-points, bands at 80 k-points, spin-polarised): 44 s on 16 vCPUs (AMD EPYC).", "Together these used 1.8 vCPU-hours."]}}